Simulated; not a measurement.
{"formula": "Cd2(SeO3)F2", "space_group": "Pnma", "property": "effective masses", "method": {"name": "r²SCAN without spin–orbit coupling or phonons, as the bare bands' conductivity masses, averaged over each edge's carriers at 300 K", "program": "The DFT code and BoltzTraP2 26.3.1", "known_error": "We have no test on bands as narrow as its holes', whose masses depend strongly on the functional, and whose real carriers often hop as small polarons, while in our tests the electrons' masses of 12 semiconductors were 8% off HSE06's."}, "notes": ["A carrier's mass is the harmonic mean over directions.", "The distance to the next band is the least at one k-point, among the states within 0.1 eV of the edge.", "The remaining notes are on the crystal's structure and ground state.", "The gap in r²SCAN is typically 20 to 30% too narrow, by our tests."], "structure": {"cell": {"a": 7.857, "b": 10.605, "c": 5.765}, "sites": [["Cd", "8d", 0.0958, 0.0687, 0.2492], ["Se", "4c", 0.3243, 0.25, 0.8563], ["O", "4c", 0.1798, 0.25, 0.0823], ["O", "8d", 0.0499, 0.6256, 0.4288], ["F", "8d", 0.1564, 0.5522, 0.9361]], "relaxed_in": "r²SCAN", "starting_structure": "a measured one from the Crystallography Open Database"}, "values": {"electron_mass_mₑ": 1.4, "electron_masses_by_direction_mₑ": {"along b": 1.3, "along c": 1.4, "along a": 1.4}, "electron_density_of_states_mass_mₑ": 1.4, "effective_density_of_conduction_states_at_300_K_per_cm3": 4.1e+19, "conduction_bottom_at": "Γ", "distance_to_the_next_conduction_band_eV": 0.33, "hole_mass_mₑ": 4.9, "hole_masses_by_direction_mₑ": {"along a": 2.8, "along b": 5.1, "along c": 18}, "hole_density_of_states_mass_mₑ": 9.0, "effective_density_of_valence_states_at_300_K_per_cm3": 6.8e+20, "valence_top_at": "Γ", "distance_to_the_next_valence_band_eV": 0.0}, "ground_state": {"method": "r²SCAN", "program": "dft", "energy_above_hull_meV_per_atom": 0, "magnetic_order": "none"}, "run_times": {"this_property": ["r²SCAN single point with band energies, 6 runs (32 atoms, 24 k-points): from 15 s (bands at 30 k-points) to 51 s (bands at 320 k-points) on 16 vCPUs (AMD EPYC), summing to 3.8 min.", "r²SCAN single point with band energies (32 atoms, 24 k-points, bands at 1 k-point): 18 s on 4 vCPUs (AMD EPYC).", "BoltzTraP2, band interpolation and Boltzmann transport (32 atoms, 8 bands, 577 irreducible k-points): 13 s on 4 vCPUs (AMD EPYC).", "Together these used 62 vCPU-minutes."]}}